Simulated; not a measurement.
{"formula": "GdMgZn2", "space_group": "Fm-3m", "property": "relaxed structure and formation energy", "method": {"name": "r²SCAN", "program": "dft", "known_error": "On alloys and other crystals with few anions or none in our tests, it missed measured formation enthalpies by 0.05 eV per atom and volumes by 1.5% on average. Its competing phases and elements may have used any of our builds. Put on one zero, their energies agreed within 0.13 meV per atom in nine of ten, but about one magnetic run in fifty ended in another state."}, "notes": ["A learned potential took the relaxation's first steps, and DFT finished it. No distortion of lower symmetry was looked for, except any that an order of spins or orbitals brings, so the crystal may be unstable against one.", "The hull is built from a list of measured and predicted phases of these elements, in the same method. Most of those were relaxed by a learned potential and then loosely by DFT, which in a few left the potential's cell as it was.", "The states at the Fermi level are averaged over about 0.1 eV.", "Our list of phases has no other structure of this formula, so none was compared.", "The relaxed crystal is itself among the listed phases, one from the Materials Project.", "r²SCAN can choose the wrong magnetic order in a metal."], "caution": "Some of these results are doubtful; see the notes after them.", "values": {"formation_energy_eV_per_atom": -0.338, "energy_above_hull_meV_per_atom": 0, "cohesive_energy_eV_per_atom": 2.51, "band_gap_eV": 0.0, "states_at_fermi_level_per_eV_per_atom": 0.33, "unenhanced_sommerfeld_coefficient_mJ_per_K2_per_mol_of_atoms": 0.77, "density_g_per_cm3": 6.52, "volume_Å3_per_atom": 19.88, "magnetic_order": "antiferromagnetic", "kind_of_order_is_decided_in_this_method": true, "net_moment_μB_per_formula_unit": 0.0, "dimensions_of_bonding": 3, "is_polar": false, "nearest_neighbours_Å": {"Gd–Zn": 2.96, "Mg–Zn": 2.96}, "neighbours": {"Gd": "8 Zn at 2.96 Å and 6 Mg at 3.41 Å", "Mg": "8 Zn at 2.96 Å and 6 Gd at 3.41 Å", "Zn": "4 Gd at 2.96 Å and 4 Mg at 2.96 Å"}, "shortest_distances_of_other_pairs_Å": {"Zn–Zn": 3.41}, "lowest_mixture_of_other_formulas": [{"formula": "GdZn2", "space_group": "Imma", "share_of_atoms": 0.75, "formation_energy_eV_per_atom": -0.405, "structure_is_from": "the Materials Project"}, {"formula": "Mg", "share_of_atoms": 0.25}], "energy_above_that_mixture_meV_per_atom": -35}, "structure": {"cell": {"a": 6.826}, "sites": [["Gd", "4a", 0, 0, 0], ["Mg", "4b", 0.5, 0.5, 0.5], ["Zn", "8c", 0.25, 0.25, 0.25]], "relaxed_in": "r²SCAN", "before_relaxation": {"source": "a calculated one from the Materials Project", "space_group": "Fm-3m", "cell": {"a": 6.835}, "sites": [["Gd", "4a", 0, 0, 0], ["Mg", "4b", 0.5, 0.5, 0.5], ["Zn", "8c", 0.25, 0.25, 0.25]]}}, "notes_on_the_results": {"notes": ["The formation energy is relative to ferromagnetic hcp Gd, hcp Mg and hcp Zn.", "In its magnetic order, a distortion strains the crystal by up to 0.3% and shifts atoms by up to 0.01 Å, which is averaged out in the structure that is given."]}, "run_times": {"relaxation_and_ground_state": ["The learned potential PET-OMat, first guess at the structure, which DFT may not use (4 atoms): 7 s on 4 vCPUs (AMD EPYC).", "r²SCAN single point, 7 runs (spin-polarised): from 6 s (4 atoms, 8×8×8 k-mesh, light settings) to 30 s (16 atoms, 128 k-points, light settings) on 4 vCPUs (Intel Xeon), summing to 1.9 min.", "r²SCAN relaxation (4 atoms, 8×8×8 k-mesh, spin-polarised, 4 steps): 11 s on 4 vCPUs (Intel Xeon).", "r²SCAN relaxation, 2 runs (spin-polarised): 10 s (8 atoms, 500 k-points, 5 steps) and 11 s (4 atoms, 14×14×14 k-mesh, 4 steps) on 16 vCPUs (Intel Xeon).", "r²SCAN single point with band energies (8 atoms, 500 k-points, bands at 154 k-points, spin-polarised): 19 s on 16 vCPUs (Intel Xeon).", "Together these used 19 vCPU-minutes."]}}